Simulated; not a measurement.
{"formula": "Rb3Fe(PO4)2", "space_group": "C2/m", "property": "electric field gradients and quadrupole couplings", "method": {"name": "r²SCAN+U (U = 2.5 eV on Fe)", "program": "dft", "known_error": "In our tests on 74 crystals, none a known magnet or with a U, 83 quadrupole couplings lay typically 10% from the measured ones, but small ones can be far off, and in four salts with nearly degenerate d orbitals Fe's Mössbauer splittings were mostly 1.6 to 3 times too large."}, "notes": ["The gradients are for atoms at rest. Vzz is the tensor's principal value of largest size. A coupling is the size of eQVzz/h, for the isotope's tabulated quadrupole moment Q (Stone, IAEA, INDC(NDS)-0833, 2021). A site's number counts its element's sites in the structure's order.", "The gradients are those of the magnetic state, whose order, uneven filling of the orbitals or slight distortion can give a site a gradient or an asymmetry that the structure's symmetry forbids. Where it makes a site's atoms differ, the largest is given. An NQR line leaves out the hyperfine field of that order, which would split it.", "The remaining notes are on the crystal's structure and ground state.", "In our tests on oxides, the gap in r²SCAN with a U missed measured ones by 0.5 eV on average, and was about as often too wide as too narrow.", "r²SCAN+U can choose the wrong magnetic order, or give one to a crystal that really has none."], "values": {"sites": {"Rb1": {"Vzz_1e21_V_per_m2": -1.74, "asymmetry": 0.67, "Vzz_axis": "towards a neighbouring O", "isotope": "87Rb", "quadrupole_coupling_size_MHz": 5.62, "highest_NQR_line_MHz": 3.02}, "Rb2": {"Vzz_1e21_V_per_m2": 1.57, "asymmetry": 0.31, "Vzz_axis": "at 49° to its shortest bond (to O)", "isotope": "87Rb", "quadrupole_coupling_size_MHz": 5.08, "highest_NQR_line_MHz": 2.58}, "Fe": {"Vzz_1e21_V_per_m2": 2.69, "asymmetry": 0.59}, "P": {"Vzz_1e21_V_per_m2": -1.99, "asymmetry": 0.03}, "O1": {"Vzz_1e21_V_per_m2": 10.2, "asymmetry": 0.12, "isotope": "17O", "quadrupole_coupling_size_MHz": 6.34, "highest_NQR_line_MHz": 1.9}, "O2": {"Vzz_1e21_V_per_m2": 7.58, "asymmetry": 0.02, "isotope": "17O", "quadrupole_coupling_size_MHz": 4.69, "highest_NQR_line_MHz": 1.41}, "O3": {"Vzz_1e21_V_per_m2": 10.6, "asymmetry": 0.02, "isotope": "17O", "quadrupole_coupling_size_MHz": 6.57, "highest_NQR_line_MHz": 1.97}}}, "structure": {"cell": {"a": 9.325, "b": 5.446, "c": 8.044, "beta": 90.48}, "sites": [["Rb", "2a", 0, 0, 0], ["Rb", "4i", 0.3435, 0, 0.7641], ["Fe", "2c", 0, 0, 0.5], ["P", "4i", 0.3253, 0, 0.297], ["O", "4i", 0.1619, 0, 0.3342], ["O", "4i", 0.3425, 0, 0.1087], ["O", "8j", 0.1039, 0.2666, 0.6301]], "relaxed_in": "r²SCAN+U (U = 2.5 eV on Fe)", "starting_structure": "a calculated one, made by putting other elements into a structure from the Materials Project or the Crystallography Open Database and relaxing it with the learned potential PET-OMat"}, "ground_state": {"method": "r²SCAN+U", "program": "dft", "energy_above_hull_meV_per_atom": 0, "magnetic_order": "antiferromagnetic"}, "run_times": {"this_property": ["r²SCAN+U single point with electric field gradients (28 atoms, 96 k-points, spin-polarised): 32 s on 16 vCPUs (Intel Xeon)."]}}